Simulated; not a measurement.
{"formula": "MnTa2F12", "space_group": "P-1", "property": "infrared spectrum", "method": {"name": "r²SCAN+U+rVV10 (U = 1.7 eV on Mn), from the harmonic vibrations at Γ and the Born charges, with those charges from Berry phases, and with the electronic permittivity in HSE06", "program": "dft", "known_error": "In our tests of r²SCAN on 200 measured infrared and Raman lines of 41 crystals, half of the frequencies were within 1.6% and nine in ten within 7%, soft ones worst, but no intensity was compared with a measurement; none of those tests was on a magnet."}, "notes": ["In our tests HSE06's electronic permittivity was 5% below the measured one in MnO, and 7 to 25% below PBEsol+U's in four oxides.", "By symmetry, the optical modes are 21Ag, seen in Raman spectra alone; and 21Au, seen in infrared spectra alone.", "Only a few kinds of bond are examined in naming a mode's motion, so it may also stretch others.", "The lines are at their harmonic, transverse frequencies. Stability away from Γ wasn't calculated. Intensities are areas, averaged over directions and for a mole of the formula as it's written. A relative one has the largest as 100, and is null where symmetry forbids the line. Only the main shares of the kinetic energy are given.", "The values leave out spin–orbit coupling.", "The remaining notes are on the crystal's structure and ground state.", "In our tests on five chlorides and bromides, the gap in r²SCAN with a U was up to 1.5 eV too narrow. We have tested no fluoride, whose gap may be several eV too narrow.", "With spin–orbit coupling a gap in r²SCAN+U+rVV10 is usually too narrow, so it needn't be nearer the real one than the gap without.", "r²SCAN+U+rVV10 can choose the wrong magnetic order, or give one to a crystal that really has none."], "caution": "The crystal's structure or ground state is in some doubt; see the notes after the results.", "values": {"infrared_active_lines": 21, "strongest_line_cm-1": 546, "its_intensity_km_per_mol": 949, "total_intensity_km_per_mol": 4230, "highest_polar_longitudinal_frequency_cm-1": 738, "lines": [{"frequency_cm-1": 62, "symmetry": "Ag", "relative_intensity": null, "raman_active": true, "kinetic_energy": "Ta 57%, F 43%", "motion": "shifts TaF₆ groups"}, {"frequency_cm-1": 66, "symmetry": "Ag", "relative_intensity": null, "raman_active": true, "kinetic_energy": "Ta 59%, F 41%", "motion": "shifts TaF₆ groups"}, {"frequency_cm-1": 75, "symmetry": "Ag", "relative_intensity": null, "raman_active": true, "kinetic_energy": "Ta 62%, F 38%", "motion": "shifts TaF₆ groups"}, {"frequency_cm-1": 80, "symmetry": "Au", "relative_intensity": 0, "raman_active": false, "kinetic_energy": "F 85%", "motion": "turns TaF₆ groups"}, {"frequency_cm-1": 86, "symmetry": "Au", "relative_intensity": 0, "raman_active": false, "kinetic_energy": "F 93%", "motion": "turns TaF₆ groups"}, {"frequency_cm-1": 95, "symmetry": "Au", "relative_intensity": 0, "raman_active": false, "kinetic_energy": "F 92%", "motion": "turns TaF₆ groups"}, {"frequency_cm-1": 109, "symmetry": "Ag", "relative_intensity": null, "raman_active": true, "kinetic_energy": "F 93%", "motion": "turns TaF₆ groups"}, {"frequency_cm-1": 117, "symmetry": "Ag", "relative_intensity": null, "raman_active": true, "kinetic_energy": "F 94%", "motion": "turns TaF₆ groups"}, {"frequency_cm-1": 129, "symmetry": "Au", "relative_intensity": 6, "raman_active": false, "kinetic_energy": "F 88%", "motion": "bends TaF₆ groups"}, {"frequency_cm-1": 137, "symmetry": "Au", "relative_intensity": 6, "raman_active": false, "kinetic_energy": "F 89%", "motion": "bends TaF₆ groups"}, {"frequency_cm-1": 140, "symmetry": "Ag", "relative_intensity": null, "raman_active": true, "kinetic_energy": "F 95%", "motion": "bends TaF₆ groups"}, {"frequency_cm-1": 154, "symmetry": "Ag", "relative_intensity": null, "raman_active": true, "kinetic_energy": "F 94%", "motion": "bends TaF₆ groups"}, {"frequency_cm-1": 160, "symmetry": "Au", "relative_intensity": 14, "raman_active": false, "kinetic_energy": "F 73%, Mn 25%", "motion": "bends TaF₆ groups"}, {"frequency_cm-1": 168, "symmetry": "Au", "relative_intensity": 18, "raman_active": false, "kinetic_energy": "F 59%, Mn 26%", "motion": "bends TaF₆ groups"}, {"frequency_cm-1": 171, "symmetry": "Ag", "relative_intensity": null, "raman_active": true, "kinetic_energy": "F 97%", "motion": "bends TaF₆ groups"}, {"frequency_cm-1": 174, "symmetry": "Au", "relative_intensity": 11, "raman_active": false, "kinetic_energy": "F 55%, Mn 27%, Ta 18%", "motion": "bends TaF₆ groups"}, {"frequency_cm-1": 189, "symmetry": "Au", "relative_intensity": 18, "raman_active": false, "kinetic_energy": "F 79%, Ta 20%", "motion": "bends TaF₆ groups"}, {"frequency_cm-1": 190, "symmetry": "Ag", "relative_intensity": null, "raman_active": true, "kinetic_energy": "F 89%", "motion": "bends TaF₆ groups"}, {"frequency_cm-1": 218, "symmetry": "Ag", "relative_intensity": null, "raman_active": true, "kinetic_energy": "F 87%", "motion": "bends TaF₆ groups"}, {"frequency_cm-1": 221, "symmetry": "Au", "relative_intensity": 11, "raman_active": false, "kinetic_energy": "F 63%, Mn 22%, Ta 15%", "motion": "bends TaF₆ groups"}, {"frequency_cm-1": 241, "symmetry": "Au", "relative_intensity": 2, "raman_active": false, "kinetic_energy": "F 62%, Mn 29%", "motion": "bends TaF₆ groups"}, {"frequency_cm-1": 243, "symmetry": "Ag", "relative_intensity": null, "raman_active": true, "kinetic_energy": "F 90%", "motion": "bends TaF₆ groups"}, {"frequency_cm-1": 251, "symmetry": "Ag", "relative_intensity": null, "raman_active": true, "kinetic_energy": "F 86%", "motion": "bends TaF₆ groups"}, {"frequency_cm-1": 266, "symmetry": "Au", "relative_intensity": 4, "raman_active": false, "kinetic_energy": "F 85%", "motion": "bends TaF₆ groups"}, {"frequency_cm-1": 291, "symmetry": "Ag", "relative_intensity": null, "raman_active": true, "kinetic_energy": "F 100%", "motion": "bends TaF₆ groups"}, {"frequency_cm-1": 293, "symmetry": "Au", "relative_intensity": 10, "raman_active": false, "kinetic_energy": "F 51%, Mn 43%", "motion": "stretches Mn–F"}, {"frequency_cm-1": 302, "symmetry": "Ag", "relative_intensity": null, "raman_active": true, "kinetic_energy": "F 99%", "motion": "bends TaF₆ groups"}, {"frequency_cm-1": 310, "symmetry": "Au", "relative_intensity": 13, "raman_active": false, "kinetic_energy": "F 79%, Mn 17%", "motion": "bends TaF₆ groups"}, {"frequency_cm-1": 310, "symmetry": "Ag", "relative_intensity": null, "raman_active": true, "kinetic_energy": "F 96%", "motion": "bends TaF₆ groups"}, {"frequency_cm-1": 328, "symmetry": "Au", "relative_intensity": 8, "raman_active": false, "kinetic_energy": "F 82%, Mn 17%", "motion": "bends TaF₆ groups"}, {"frequency_cm-1": 471, "symmetry": "Ag", "relative_intensity": null, "raman_active": true, "kinetic_energy": "F 96%", "motion": "stretches Ta–F antisymmetrically"}, {"frequency_cm-1": 487, "symmetry": "Au", "relative_intensity": 63, "raman_active": false, "kinetic_energy": "F 96%", "motion": "stretches Ta–F antisymmetrically"}, {"frequency_cm-1": 487, "symmetry": "Ag", "relative_intensity": null, "raman_active": true, "kinetic_energy": "F 95%", "motion": "stretches Ta–F antisymmetrically"}, {"frequency_cm-1": 502, "symmetry": "Au", "relative_intensity": 68, "raman_active": false, "kinetic_energy": "F 95%", "motion": "stretches Ta–F antisymmetrically"}, {"frequency_cm-1": 546, "symmetry": "Au", "relative_intensity": 100, "raman_active": false, "kinetic_energy": "F 89%", "motion": "stretches Ta–F antisymmetrically"}, {"frequency_cm-1": 618, "symmetry": "Ag", "relative_intensity": null, "raman_active": true, "kinetic_energy": "F 90%", "motion": "stretches Ta–F antisymmetrically"}, {"frequency_cm-1": 659, "symmetry": "Ag", "relative_intensity": null, "raman_active": true, "kinetic_energy": "F 91%", "motion": "stretches Ta–F antisymmetrically"}, {"frequency_cm-1": 663, "symmetry": "Au", "relative_intensity": 41, "raman_active": false, "kinetic_energy": "F 91%", "motion": "stretches Ta–F antisymmetrically"}, {"frequency_cm-1": 674, "symmetry": "Au", "relative_intensity": 44, "raman_active": false, "kinetic_energy": "F 92%", "motion": "stretches Ta–F antisymmetrically"}, {"frequency_cm-1": 679, "symmetry": "Ag", "relative_intensity": null, "raman_active": true, "kinetic_energy": "F 90%", "motion": "stretches Ta–F antisymmetrically"}, {"frequency_cm-1": 725, "symmetry": "Au", "relative_intensity": 8, "raman_active": false, "kinetic_energy": "F 98%", "motion": "stretches Ta–F"}, {"frequency_cm-1": 731, "symmetry": "Ag", "relative_intensity": null, "raman_active": true, "kinetic_energy": "F 95%", "motion": "stretches Ta–F"}]}, "structure": {"cell": {"a": 4.993, "b": 5.465, "c": 8.732, "alpha": 74.54, "beta": 90.04, "gamma": 63.54}, "sites": [["Mn", "1a", 0, 0, 0], ["Ta", "2i", 0.2586, 0.5183, 0.7255], ["F", "2i", 0.0293, 0.2617, 0.4534], ["F", "2i", 0.0031, 0.7339, 0.8635], ["F", "2i", 0.0648, 0.2718, 0.7965], ["F", "2i", 0.466, 0.7351, 0.0704], ["F", "2i", 0.4478, 0.7472, 0.7086], ["F", "2i", 0.4662, 0.7323, 0.3723]], "relaxed_in": "r²SCAN+U+rVV10 (U = 1.7 eV on Mn)", "starting_structure": "a guess, made by putting other elements into another crystal's structure, and relaxing or resizing it with learned potentials"}, "ground_state": {"method": "r²SCAN+U+rVV10", "program": "dft", "energy_above_hull_meV_per_atom": 0, "magnetic_order": "ferromagnetic", "kind_of_order_is_decided_in_this_method": false}, "notes_on_the_results": {"notes": ["The Born charges, as means over directions and each element's atoms, are 2.53 for Mn, 5.18 for Ta and −1.07 for F. A line's dipole needn't follow from the mean Born charges, since their principal values run from −2.31 to −0.52 for F.", "The remaining notes are on the crystal's structure and ground state.", "The magnetic order is undecided, since the lowest states are too close to rank with confidence."]}, "run_times": {"this_property": ["r²SCAN+U+rVV10 finite-difference Γ-point phonons with their ground state (15 atoms, 48 k-points, spin-polarised): 4.0 min on 16 vCPUs (AMD EPYC).", "r²SCAN+U+rVV10 single point with Berry-phase polarisation, 46 runs (15 atoms, 75 k-points, spin-polarised): 8 to 18 s each on 16 vCPUs (AMD EPYC), summing to 11 min.", "HSE06 single point (15 atoms, 18 k-points, spin-polarised): 21 s on 16 vCPUs (AMD EPYC).", "HSE06 DFPT permittivity and Born charges with their ground state (15 atoms, 18 k-points, further k-points of its own for the field's response, spin-polarised): 4.1 min on 16 vCPUs (AMD EPYC).", "Together these used 5.1 vCPU-hours."]}}